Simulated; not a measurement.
{"formula": "BaLa2In6", "space_group": "P6/mmm", "property": "relaxed structure and formation energy", "method": {"name": "r²SCAN", "program": "dft", "known_error": "On alloys and other crystals with few anions or none in our tests, it missed measured formation enthalpies by 0.05 eV per atom and volumes by 1.5% on average. Its competing phases and elements may have used any of our builds. Put on one zero, their energies agreed within 0.13 meV per atom in nine of ten, but about one magnetic run in fifty ended in another state."}, "notes": ["A learned potential took the relaxation's first steps, and DFT finished it. No distortion of lower symmetry was looked for, except any that an order of spins or orbitals brings, so the crystal may be unstable against one.", "The hull is built from a list of measured and predicted phases of these elements, in the same method. Most of those were relaxed by a learned potential and then loosely by DFT, which in a few left the potential's cell as it was.", "The states at the Fermi level are averaged over about 0.1 eV.", "The formation energy is relative to bcc Ba, double hcp La and tetragonal In.", "Our list of phases has no other structure of this formula, so none was compared."], "values": {"formation_energy_eV_per_atom": -0.598, "energy_above_hull_meV_per_atom": 68, "cohesive_energy_eV_per_atom": 3.3, "band_gap_eV": 0.0, "states_at_fermi_level_per_eV_per_atom": 0.55, "unenhanced_sommerfeld_coefficient_mJ_per_K2_per_mol_of_atoms": 1.31, "density_g_per_cm3": 6.84, "volume_Å3_per_atom": 29.79, "magnetic_order": "none", "dimensions_of_bonding": 3, "is_polar": false, "nearest_neighbours_Å": {"In–In": 2.83, "La–In": 3.53, "Ba–In": 3.58}, "neighbours": {"Ba": "12 In at 3.58 Å and 2 Ba at 4.05 Å", "La": "12 In at 3.53 Å and 2 La at 4.05 Å", "In": "3 In (1 at 2.83 and 2 at 2.95 Å), 4 La at 3.53 Å and 2 Ba at 3.58 Å"}, "lowest_mixture_of_other_formulas": [{"formula": "LaIn2", "space_group": "Imma", "share_of_atoms": 0.667, "formation_energy_eV_per_atom": -0.67, "structure_is_from": "the Materials Project"}, {"formula": "BaIn2", "space_group": "Imma", "share_of_atoms": 0.333, "formation_energy_eV_per_atom": -0.655, "structure_is_from": "the Materials Project"}], "energy_above_that_mixture_meV_per_atom": 68}, "structure": {"cell": {"a": 8.738, "c": 4.055}, "sites": [["Ba", "1a", 0, 0, 0], ["La", "2c", "1/3", "2/3", 0], ["In", "6k", 0.338, 0, 0.5]], "relaxed_in": "r²SCAN", "before_relaxation": {"source": "a calculated one from the Alexandria database", "space_group": "P6/mmm", "cell": {"a": 8.883, "c": 3.93}, "sites": [["Ba", "1a", 0, 0, 0], ["La", "2c", "1/3", "2/3", 0], ["In", "6k", 0.3384, 0, 0.5]]}}, "notes_on_the_results": {"notes": ["No lower state came from starting with parallel or opposed spins."]}, "run_times": {"relaxation_and_ground_state": ["The learned potential PET-MAD, first guess at the structure, which DFT may not use (9 atoms): 9 s on 4 vCPUs (Intel Xeon).", "r²SCAN single point, 9 runs: from 8 s (9 atoms, 144 k-points, spin-polarised, light settings) to 27 s (18 atoms, 80 k-points, spin-polarised, light settings) on 4 vCPUs, summing to 2.4 min.", "r²SCAN single point (18 atoms, 72 k-points, spin-polarised, light settings): 13 s on 16 vCPUs (AMD EPYC).", "r²SCAN relaxation (9 atoms, 225 k-points, 4 steps): 7 s on 16 vCPUs (AMD EPYC).", "r²SCAN single point with band energies (9 atoms, 250 k-points, bands at 98 k-points): 12 s on 16 vCPUs (AMD EPYC).", "Together these used 19 vCPU-minutes."]}}